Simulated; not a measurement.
{"formula": "YFe2", "space_group": "Fd-3m", "property": "relaxed structure and ground state", "method": {"name": "rVV10", "program": "VASP 6.6.1", "in_general": "The crystal is relaxed with density functional theory in VASP, a plane-wave PAW code, using rVV10, a nonlocal van der Waals functional, with spin. DFT starts from a learned potential's guess (PET-MAD or PET-OMat) where that lies near the starting structure, and from the starting structure too where the guess goes far. A few collinear magnetic orders are tried wherever a moment survives, and the relaxation keeps the starting symmetry unless such an order lowers it. All this is at 0 K, for perfectly ordered crystals, without zero-point energy, spin–orbit coupling or a Hubbard U. VASP gives the energies, forces and stresses, and our own optimiser moves the atoms and the cell, with the stress corrected for the finite cutoff.", "caveats": ["This functional's exchange is a GGA's, which makes a magnetic insulator's gap far too narrow, or closes it. In our test rev-vdW-DF2 gave NiCl₂ 1.0 eV, where HSE06 gave 4.2."]}, "notes": ["This functional's exchange is a GGA's, which makes a magnetic insulator's gap far too narrow, or closes it. In our test rev-vdW-DF2 gave NiCl₂ 1.0 eV, where HSE06 gave 4.2."], "values": {"volume_Å3_per_atom": 16.07, "density_g_per_cm3": 6.91, "formation_energy_eV_per_atom": -0.081, "band_gap_eV": 0.0, "magnetic_order": "ferromagnetic", "net_spin_moment_μB_per_formula_unit": 2.89, "largest_atomic_spin_moment_μB": 1.82}, "structure": {"origin_choice": 2, "cell": {"a": 7.28}, "sites": [["Y", "8a", 0.125, 0.125, 0.125], ["Fe", "16d", 0.5, 0.5, 0.5]], "relaxed_in": "rVV10", "starting_structure": "a calculated one from the Materials Project", "before_relaxation": {"space_group": "Fd-3m", "origin_choice": 2, "cell": {"a": 7.349}, "sites": [["Y", "8a", 0.125, 0.125, 0.125], ["Fe", "16d", 0.5, 0.5, 0.5]]}}, "notes_on_the_results": {"notes": ["Relaxed YFe₂: space group Fd-3m, 6 atoms in the primitive cell, 16.07 Å³ per atom, 6.91 g/cm³", "Neighbours: Y has 12 Fe at 3.02 Å and 4 Y at 3.15 Å. Fe has 6 Fe at 2.57 Å and 6 Y at 3.02 Å [icosahedron].", "Formation energy: −0.081 eV per atom, from hcp Y (space group P6_3/mmc) and ferromagnetic bcc Fe (space group Im-3m).", "Magnetism: ferromagnetic, with a net moment of 2.89 μB per formula unit (μ₀M = 0.698 T). The moments within atomic spheres, whose radii are about 0.4 of each atom's shortest bond and so grow with it, are Y −0.31, Fe 1.82 μB. The opposed moments on Y are too small to count in the order's name, and over 0.5 μB they would make it ferrimagnetic.", "This is the lowest state found from 12 collinear starts. On the structure relaxed from parallel spins, rougher runs with fewer k-points give the states these energies in meV per Fe, by the share of Fe–Fe pairs that are opposed: parallel, 0; 1/4 at 2.57 Å and half at 4.46 Å, +85; 1/3 at 2.57 Å and 2/3 at 4.46 Å, +106; 2/3 at 2.57 Å and 2/3 at 4.46 Å (1.3 μB on Fe), +163. With each relaxed and with the full k-points, the best other state lies 84 meV per Fe higher. The list leaves out further states, from +189 up.", "Band gap (rVV10): none, so it is a metal. The density of states at the Fermi level, averaged over about 0.1 eV, is 1.01 per eV per atom. Its spin polarisation is 20%, in favour of the majority spin."]}, "run_times": {"this_calculation": ["VASP, rVV10 single point, 15 runs: from 38 s (6 atoms, 6×6×6 k-mesh, light settings) to 19 min (12 atoms, 256 k-points, spin-polarised) on 16 vCPUs, summing to 57 min.", "The learned potential PET-OMat, finite-difference Hessian to precondition DFT's relaxation, 3 runs: from 10 s (6 atoms) to 17 s (12 atoms) on 4 vCPUs (AMD EPYC), summing to 37 s.", "VASP, rVV10 relaxation, 3 runs (spin-polarised): from 8.3 min (6 atoms, 6×6×6 k-mesh, 3 steps) to 5.2 h (12 atoms, 256 k-points, 8 steps) on 16 vCPUs, summing to 7.0 h.", "VASP, rVV10 single point with band energies (6 atoms, 8×8×8 k-mesh, bands at 51 k-points, spin-polarised): 3.5 min on 16 vCPUs (Intel Xeon).", "Together these used 128 vCPU-hours."]}}